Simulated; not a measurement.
{"formula": "C26H20CoN10S2", "space_group": "C2/m", "property": "phonon spectrum", "method": {"name": "harmonic phonons by finite displacements in r²SCAN+rVV10", "program": "The DFT code for the forces and phonopy 4.13 for the interpolation, with our own scripts for the force constants and sums", "known_error": "In our tests of r²SCAN on magnetic insulators, mostly with a U, the highest optical frequency at Γ, without any longitudinal shift, was typically 1% from the measured one and at worst 35% (17 crystals), and the entropy, which lacks the spins' part, up to 22% too low (4)."}, "notes": ["The force constants are from frozen waves at 6 distinct wavevectors, on a superlattice that is at least 14 Å across.", "The LO–TO splitting is from Born charges and ε∞ found by perturbation theory with PBEsol+U, on the crystal as relaxed in PBEsol+U, with a U of 3.32 eV on Co, so the longitudinal modes and the highest frequency are less sure than the rest.", "The sums over the modes are given whether or not the crystal survives to each temperature, and leave out anharmonicity, thermal expansion and the spins' part.", "An instability between the calculated wavevectors could be missed, as could a weak one to a uniform strain.", "The Debye temperature is that of a Debye spectrum with the same mean frequency, and can lie far from the usual one, which rests on the sound waves.", "Wavevectors q are in the reciprocal axes of the conventional cell. After ≡ comes the shortest equivalent one.", "The remaining notes are on the crystal's structure and ground state.", "Without a U, the gap in r²SCAN+rVV10 of a compound with moments on an open d shell can be several times too narrow.", "r²SCAN+rVV10 can choose the wrong magnetic order, or give one to a crystal that really has none."], "caution": "Some of these results are doubtful; see the notes after them.", "structure": {"cell": {"a": 7.118, "b": 17.105, "c": 10.418, "beta": 107.76}, "sites": [["Co", "2a", 0, 0, 0], ["C", "4h", 0, 0.1614, 0.5], ["C", "4h", 0, 0.3246, 0.5], ["C", "4i", 0.2151, 0, 0.7651], ["C", "8j", 0.074, 0.283, 0.6192], ["C", "8j", 0.0778, 0.2017, 0.6201], ["C", "8j", 0.1109, 0.3052, 0.8611], ["C", "8j", 0.2098, 0.3594, 0.953], ["C", "8j", 0.2347, 0.1116, 0.2334], ["N", "4i", 0.1281, 0, 0.845], ["N", "8j", 0.1476, 0.3241, 0.7423], ["N", "8j", 0.1931, 0.0898, 0.1065], ["H", "4h", 0, 0.098, 0.5], ["H", "4h", 0, 0.3878, 0.5], ["H", "8j", 0.0182, 0.2564, 0.8673], ["H", "8j", 0.1433, 0.1701, 0.7132], ["H", "8j", 0.1812, 0.0845, 0.3089], ["H", "8j", 0.2153, 0.3666, 0.0567], ["S", "4i", 0.3336, 0, 0.6543]], "relaxed_in": "r²SCAN+rVV10", "starting_structure": "a measured one from the Crystallography Open Database"}, "values": {"has_imaginary_modes": null, "highest_frequency_cm-1": 3275, "optical_frequencies_at_gamma_cm-1": [46, 48, 66, 66, 67, 82, 84, 88, 89, 95, 100, 117, 120, 124, 129, 136, 138, 144, 148, 150, 155, 168, 172, 177, 182, 184, 202, 203, 204, 208, 210, 211, 247, 256, 302, 304, 324, 327, 335, 335, 387, 396, 413, 416, 460, 462, 476, 478, 479, 479, 514, 515, 618, 621, 646, 649, 650, 652, 663, 670, 672, 678, 682, 685, 704, 708, 734, 744, 749, 761, 764, 766, 799, 804, 823, 823, 826, 827, 833, 834, 862, 866, 870, 876, 876, 877, 912, 912, 940, 945, 947, 947, 975, 977, 996, 996, 1018, 1019, 1023, 1024, 1073, 1076, 1078, 1084, 1105, 1107, 1108, 1108, 1126, 1127, 1144, 1146, 1163, 1168, 1184, 1187, 1242, 1247, 1247, 1252, 1285, 1289, 1304, 1305, 1307, 1308, 1342, 1344, 1350, 1351, 1374, 1379, 1382, 1384, 1403, 1403, 1483, 1484, 1500, 1502, 1518, 1520, 1521, 1522, 1539, 1540, 1543, 1544, 1624, 1626, 1639, 1639, 2100, 2101, 3169, 3170, 3176, 3176, 3182, 3182, 3203, 3204, 3247, 3247, 3248, 3248, 3257, 3258, 3259, 3259, 3272, 3273, 3273, 3275], "frequencies_at_zone_boundary_cm-1": {"q = (0, 0, 1/2)": [16, 23, 40, 48, 53, 69, 72, 76, 76, 78, 81, 90, 95, 105, 106, 116, 122, 127, 127, 137, 139, 148, 159, 164, 164, 166, 167, 167, 197, 198, 202, 202, 213, 218, 226, 256, 258, 297, 310, 321, 324, 329, 333, 394, 396, 410, 414, 459, 463, 477, 477, 478, 480, 514, 516, 618, 621, 646, 650, 650, 652, 664, 670, 671, 677, 681, 685, 704, 708, 735, 744, 748, 762, 765, 767, 798, 804, 823, 824, 826, 827, 832, 836, 862, 866, 869, 874, 876, 879, 911, 913, 940, 946, 947, 948, 976, 977, 996, 996, 1017, 1019, 1023, 1024, 1073, 1076, 1080, 1085, 1101, 1106, 1114, 1117, 1120, 1120, 1148, 1153, 1162, 1163, 1184, 1187, 1244, 1246, 1248, 1251, 1286, 1287, 1305, 1305, 1307, 1307, 1341, 1347, 1351, 1351, 1374, 1378, 1382, 1384, 1401, 1404, 1482, 1483, 1504, 1505, 1514, 1519, 1522, 1531, 1539, 1541, 1542, 1544, 1624, 1626, 1639, 1640, 2102, 2106, 3169, 3170, 3176, 3176, 3182, 3182, 3203, 3204, 3247, 3247, 3248, 3248, 3257, 3258, 3259, 3259, 3272, 3273, 3273, 3275], "q = (1, 0, 0) ≡ (0, 1, 0)": [16, 19, 25, 32, 48, 63, 68, 73, 80, 83, 85, 93, 104, 108, 108, 116, 120, 123, 134, 135, 137, 155, 158, 165, 165, 174, 175, 176, 186, 202, 202, 203, 207, 211, 212, 254, 256, 303, 304, 324, 327, 329, 340, 391, 393, 412, 417, 459, 465, 476, 476, 479, 479, 512, 517, 618, 621, 647, 648, 651, 651, 664, 669, 675, 678, 683, 683, 704, 709, 733, 747, 748, 762, 764, 766, 799, 800, 824, 825, 826, 827, 832, 834, 862, 865, 869, 876, 877, 878, 912, 912, 942, 945, 946, 948, 976, 977, 995, 997, 1018, 1019, 1022, 1026, 1074, 1077, 1081, 1081, 1105, 1107, 1107, 1109, 1126, 1128, 1143, 1147, 1166, 1167, 1184, 1188, 1242, 1247, 1249, 1250, 1287, 1288, 1303, 1306, 1307, 1308, 1342, 1345, 1351, 1351, 1374, 1378, 1383, 1383, 1403, 1403, 1482, 1485, 1500, 1502, 1518, 1520, 1523, 1525, 1538, 1541, 1543, 1544, 1625, 1626, 1639, 1640, 2100, 2100, 3169, 3170, 3176, 3176, 3182, 3182, 3204, 3204, 3247, 3247, 3248, 3248, 3258, 3258, 3259, 3259, 3272, 3273, 3273, 3275], "q = (1/2, 1/2, 1/2)": [24, 28, 45, 53, 63, 65, 70, 70, 76, 78, 84, 94, 101, 107, 108, 116, 116, 124, 132, 136, 141, 147, 155, 164, 164, 174, 176, 182, 185, 202, 205, 206, 207, 208, 215, 246, 257, 303, 304, 324, 327, 331, 335, 389, 394, 413, 414, 462, 462, 476, 477, 478, 480, 514, 516, 620, 620, 647, 647, 652, 652, 666, 670, 674, 674, 683, 683, 707, 708, 740, 740, 754, 755, 765, 765, 801, 803, 823, 826, 826, 828, 834, 836, 864, 864, 872, 873, 876, 878, 912, 913, 942, 944, 947, 947, 977, 977, 995, 997, 1018, 1018, 1023, 1024, 1075, 1077, 1079, 1080, 1104, 1104, 1117, 1118, 1119, 1120, 1148, 1150, 1163, 1166, 1184, 1187, 1243, 1247, 1248, 1250, 1286, 1287, 1304, 1306, 1307, 1308, 1344, 1345, 1350, 1351, 1376, 1376, 1382, 1383, 1403, 1403, 1483, 1483, 1501, 1503, 1517, 1520, 1521, 1523, 1540, 1541, 1542, 1543, 1625, 1625, 1639, 1639, 2101, 2110, 3169, 3170, 3176, 3176, 3182, 3182, 3204, 3204, 3247, 3247, 3248, 3248, 3257, 3258, 3259, 3259, 3272, 3272, 3274, 3274], "q = (1, 0, 1/2) ≡ (0, 1, 1/2)": [24, 34, 37, 51, 51, 53, 71, 73, 79, 82, 86, 97, 102, 102, 107, 111, 126, 132, 135, 136, 140, 147, 156, 158, 160, 163, 165, 171, 196, 197, 200, 203, 211, 219, 230, 254, 259, 303, 304, 320, 326, 328, 334, 394, 396, 407, 416, 458, 466, 477, 477, 478, 479, 513, 518, 618, 621, 647, 649, 650, 652, 665, 669, 672, 676, 683, 683, 704, 709, 734, 747, 747, 764, 765, 765, 798, 801, 821, 826, 827, 829, 832, 834, 862, 865, 869, 874, 874, 881, 912, 913, 941, 945, 946, 949, 976, 977, 994, 997, 1018, 1019, 1022, 1024, 1077, 1077, 1078, 1081, 1100, 1107, 1115, 1118, 1119, 1119, 1149, 1152, 1160, 1165, 1184, 1189, 1245, 1247, 1247, 1251, 1287, 1287, 1304, 1306, 1307, 1309, 1343, 1344, 1350, 1351, 1375, 1378, 1382, 1384, 1402, 1403, 1481, 1484, 1502, 1506, 1515, 1516, 1523, 1527, 1538, 1541, 1541, 1544, 1625, 1626, 1639, 1642, 2100, 2102, 3169, 3170, 3176, 3176, 3182, 3182, 3204, 3204, 3247, 3247, 3248, 3248, 3258, 3258, 3259, 3259, 3272, 3273, 3273, 3275], "q = (1/2, 1/2, 0)": [31, 40, 47, 60, 63, 65, 68, 72, 74, 75, 87, 97, 107, 110, 112, 112, 119, 123, 123, 132, 140, 141, 152, 160, 161, 166, 166, 169, 195, 200, 201, 207, 215, 218, 226, 252, 256, 302, 307, 320, 324, 332, 332, 394, 394, 409, 415, 462, 462, 477, 478, 478, 478, 514, 515, 619, 620, 648, 648, 651, 651, 666, 669, 674, 674, 683, 684, 707, 707, 740, 740, 754, 754, 765, 766, 802, 804, 823, 825, 826, 828, 834, 835, 863, 863, 873, 873, 877, 878, 913, 913, 941, 945, 947, 948, 975, 976, 995, 997, 1018, 1018, 1024, 1025, 1074, 1078, 1078, 1082, 1105, 1105, 1110, 1111, 1125, 1126, 1146, 1149, 1162, 1165, 1184, 1187, 1243, 1246, 1247, 1253, 1287, 1287, 1304, 1305, 1307, 1308, 1342, 1344, 1351, 1351, 1376, 1376, 1383, 1384, 1402, 1403, 1482, 1483, 1502, 1505, 1515, 1518, 1523, 1526, 1537, 1539, 1544, 1544, 1625, 1625, 1639, 1639, 2103, 2105, 3169, 3170, 3176, 3176, 3182, 3182, 3204, 3204, 3247, 3247, 3248, 3248, 3257, 3258, 3259, 3259, 3272, 3273, 3274, 3274]}, "dispersion_cm-1": {"(ζ, 0, 0)": {"ζ = 0": [0, 0, 0, 46, 49, 66, 66, 67, 82, 84, 89, 90, 95, 100, 117, 120, 124, "…", 3259, 3272, 3273, 3273, 3275], "ζ = 1/2*": [33, 41, 47, 54, 63, 65, 69, 70, 76, 82, 82, 98, 107, 108, 110, 112, "…", 3259, 3272, 3273, 3274, 3274], "ζ = 1": [16, 19, 25, 32, 48, 63, 68, 73, 80, 83, 85, 93, 104, 108, 108, "…", 3259, 3272, 3273, 3273, 3275]}, "(0, ζ, 0)": {"ζ = 0": [0, 0, 0, 46, 48, 66, 66, 67, 84, 84, 88, 89, 95, 100, 117, 120, 125, "…", 3259, 3259, 3272, 3273, 3273, 3275], "ζ = 1/2": [5, 10, 32, 35, 42, 63, 72, 76, 76, 80, 89, 93, 97, 103, 116, "…", 3259, 3272, 3273, 3273, 3275], "ζ = 1": [16, 19, 25, 32, 48, 63, 68, 73, 80, 83, 85, 93, 104, 108, 108, "…", 3259, 3272, 3273, 3273, 3275]}, "(0, 0, ζ)": {"ζ = 0": [0, 0, 0, 46, 50, 66, 66, 67, 82, 84, 89, 89, 95, 100, 117, 120, 124, "…", 3259, 3272, 3273, 3273, 3275], "ζ = 1/4*": [10, 13, 37, 44, 52, 62, 70, 70, 75, 83, 85, 95, 101, 101, 110, "…", 3259, 3272, 3273, 3273, 3275], "ζ = 1/2": [16, 23, 40, 48, 53, 69, 72, 75, 76, 78, 81, 90, 95, 105, 106, "…", 3259, 3259, 3272, 3273, 3273, 3275]}}, "density_of_states": {"bin_width_cm-1": 200, "percent_of_modes": [17, 9, 6, 12, 13, 11, 10, 8, 2, 0, 1, 0, 0, 0, 0, 3, 8]}, "mean_frequency_cm-1": 1071, "mean_frequency_by_element_cm-1": {"Co": 197, "C": 857, "N": 745, "H": 1643, "S": 205}, "debye_temperature_of_the_mean_frequency_K": 2055, "widest_gap_cm-1": 1052, "branch_groups": [{"branches": 35, "range_cm-1": [0, 230], "kinetic_energy_percent": {"C": 48, "N": 26, "S": 14}}, {"branches": 2, "range_cm-1": [246, 262], "kinetic_energy_percent": {"Co": 57, "C": 21, "N": 16}}, {"branches": 2, "range_cm-1": [297, 310], "kinetic_energy_percent": {"C": 53, "N": 33, "H": 13}}, {"branches": 4, "range_cm-1": [320, 340], "kinetic_energy_percent": {"C": 65, "N": 21, "H": 13}}, {"branches": 2, "range_cm-1": [387, 396], "kinetic_energy_percent": {"C": 74, "N": 16}}, {"branches": 2, "range_cm-1": [407, 417], "kinetic_energy_percent": {"C": 64, "N": 25, "H": 11}}, {"branches": 2, "range_cm-1": [458, 466], "kinetic_energy_percent": {"C": 71, "H": 24}}, {"branches": 4, "range_cm-1": [476, 480], "kinetic_energy_percent": {"C": 70, "N": 25}}, {"branches": 2, "range_cm-1": [512, 518], "kinetic_energy_percent": {"C": 74, "H": 18}}, {"branches": 2, "range_cm-1": [617, 621], "kinetic_energy_percent": {"C": 77, "H": 14}}, {"branches": 4, "range_cm-1": [646, 653], "kinetic_energy_percent": {"C": 53, "N": 31, "H": 16}}, {"branches": 6, "range_cm-1": [663, 685], "kinetic_energy_percent": {"C": 48, "N": 35, "H": 17}}, {"branches": 2, "range_cm-1": [704, 709], "kinetic_energy_percent": {"C": 57, "H": 42}}, {"branches": 6, "range_cm-1": [733, 767], "kinetic_energy_percent": {"H": 57, "C": 39}}, {"branches": 2, "range_cm-1": [798, 805], "kinetic_energy_percent": {"H": 66, "C": 32}}, {"branches": 6, "range_cm-1": [821, 837], "kinetic_energy_percent": {"H": 50, "C": 21, "N": 15, "S": 13}}, {"branches": 6, "range_cm-1": [862, 881], "kinetic_energy_percent": {"H": 69, "C": 30}}, {"branches": 2, "range_cm-1": [911, 914], "kinetic_energy_percent": {"H": 70, "C": 30}}, {"branches": 4, "range_cm-1": [940, 949], "kinetic_energy_percent": {"C": 45, "N": 44, "H": 10}}, {"branches": 2, "range_cm-1": [975, 978], "kinetic_energy_percent": {"C": 62, "N": 27, "H": 10}}, {"branches": 2, "range_cm-1": [994, 997], "kinetic_energy_percent": {"H": 73, "C": 27}}, {"branches": 4, "range_cm-1": [1017, 1026], "kinetic_energy_percent": {"C": 77, "H": 18}}, {"branches": 4, "range_cm-1": [1073, 1085], "kinetic_energy_percent": {"H": 61, "C": 31}}, {"branches": 6, "range_cm-1": [1100, 1128], "kinetic_energy_percent": {"H": 70, "C": 29}}, {"branches": 2, "range_cm-1": [1143, 1153], "kinetic_energy_percent": {"C": 48, "H": 37, "N": 16}}, {"branches": 2, "range_cm-1": [1160, 1168], "kinetic_energy_percent": {"C": 61, "N": 25, "H": 14}}, {"branches": 2, "range_cm-1": [1184, 1189], "kinetic_energy_percent": {"H": 91}}, {"branches": 4, "range_cm-1": [1242, 1253], "kinetic_energy_percent": {"H": 74, "N": 22}}, {"branches": 2, "range_cm-1": [1285, 1289], "kinetic_energy_percent": {"H": 51, "C": 36, "N": 13}}, {"branches": 4, "range_cm-1": [1303, 1309], "kinetic_energy_percent": {"N": 44, "C": 37, "H": 20}}, {"branches": 4, "range_cm-1": [1341, 1352], "kinetic_energy_percent": {"C": 47, "N": 28, "H": 25}}, {"branches": 4, "range_cm-1": [1374, 1384], "kinetic_energy_percent": {"C": 68, "N": 23}}, {"branches": 2, "range_cm-1": [1401, 1404], "kinetic_energy_percent": {"C": 52, "N": 40}}, {"branches": 2, "range_cm-1": [1481, 1485], "kinetic_energy_percent": {"C": 71, "H": 19, "N": 10}}, {"branches": 2, "range_cm-1": [1500, 1506], "kinetic_energy_percent": {"C": 60, "H": 27, "N": 13}}, {"branches": 4, "range_cm-1": [1514, 1531], "kinetic_energy_percent": {"C": 55, "N": 24, "H": 21}}, {"branches": 4, "range_cm-1": [1537, 1545], "kinetic_energy_percent": {"C": 70, "H": 16, "N": 14}}, {"branches": 2, "range_cm-1": [1624, 1626], "kinetic_energy_percent": {"C": 92}}, {"branches": 2, "range_cm-1": [1639, 1642], "kinetic_energy_percent": {"C": 91}}, {"branches": 2, "range_cm-1": [2100, 2117], "kinetic_energy_percent": {"C": 60, "N": 39}}, {"branches": 2, "range_cm-1": [3169, 3170], "kinetic_energy_percent": {"H": 92}}, {"branches": 4, "range_cm-1": [3176, 3182], "kinetic_energy_percent": {"H": 91}}, {"branches": 2, "range_cm-1": [3203, 3204], "kinetic_energy_percent": {"H": 92}}, {"branches": 4, "range_cm-1": [3247, 3248], "kinetic_energy_percent": {"H": 91}}, {"branches": 4, "range_cm-1": [3257, 3260], "kinetic_energy_percent": {"H": 91}}, {"branches": 4, "range_cm-1": [3272, 3275], "kinetic_energy_percent": {"H": 91}}], "zero_point_energy_meV_per_atom": 199.2, "vibrational_free_energy_meV_per_atom": {"50 K": 199, "100 K": 198, "200 K": 192, "298 K": 183, "600 K": 136, "1000 K": 35}, "vibrational_entropy_J_per_K_mol_atoms": {"50 K": 1.4, "100 K": 3.5, "200 K": 7.2, "298 K": 10.5, "600 K": 19.4, "1000 K": 28.6}, "isochoric_heat_capacity_J_per_K_mol_atoms": {"50 K": 2.1, "100 K": 4.1, "200 K": 6.9, "298 K": 9.6, "600 K": 15.9, "1000 K": 19.9}, "isochoric_specific_heat_at_298_K_J_per_g_K": 0.951, "mean_on_site_force_constant_N_per_m": {"Co": 163, "C": 808, "N": 700, "H": 230, "S": 213}, "rms_displacement_along_one_axis_at_298_K_Å": null, "rms_displacement_along_one_axis_at_0_K_Å": null, "rms_displacement_by_axis_at_298_K_Å": null}, "ground_state": {"method": "r²SCAN+rVV10", "program": "dft", "energy_above_hull_meV_per_atom": 224, "magnetic_order": "antiferromagnetic", "kind_of_order_is_decided_in_this_method": false}, "notes_on_the_results": {"notes": ["No mode is imaginary at the wavevectors that were calculated. Between them the interpolation dips to 9i cm⁻¹ in a few modes, which is probably its own error. Calculated directly at q = (0, 1/2, 0), where it gave 9i, the lowest mode is 5 cm⁻¹.", "The mode of 16 cm⁻¹ at the zone-boundary point q = (1, 0, 0) ≡ (0, 1, 0) is within the calculation's noise of zero, and so might be imaginary.", "The optical frequencies at Γ are without the shift of the longitudinal modes, which takes none above the highest.", "The zone's boundary is listed only where a wave doubles the cell. The softest mode there has 50% of its kinetic energy on C, 22% on N, 11% on Co and 11% on S, and moves the atoms mostly along a. H moves furthest.", "The displacements are unsettled and may be far off, and the sums at 50 to 200 K are less sure than the rest, since they rest on the longest waves, which the interpolation makes too soft.", "The forces are those of its calculated antiferromagnetic order at 0 K.", "The dispersion's lines are in the reciprocal axes of the conventional cell, and run from Γ up to the wave that doubles the primitive cell. A point with * is interpolated, which is least sure for the lowest branches, and can make a real mode imaginary. At ζ = 0 the longitudinal modes have their shift for that direction. Here the interpolation may well make the lowest modes too soft. Only the lowest and the highest modes are listed, and … stands for the rest.", "The remaining notes are on the crystal's structure and ground state.", "Its volume ends 5% smaller than in the measured structure from which it began. The calculation leaves out thermal and zero-point expansion."]}, "run_times": {"this_property": ["r²SCAN+rVV10 single point, 426 runs (spin-polarised): from 87 s (118 atoms, 24 k-points) to 18 min (236 atoms, 12 k-points) on 16 vCPUs, summing to 49 h.", "r²SCAN+rVV10 single point, 47 runs (472 atoms, 8 k-points, spin-polarised): 6.3 to 26 min each on 32 vCPUs, summing to 12 h.", "PBEsol+U single point, 2 runs (118 atoms, 12 k-points, spin-polarised): 27 to 31 s each on 16 vCPUs (Intel Xeon).", "PBEsol+U search for the lowest filling of the orbitals (118 atoms, 4 k-points, spin-polarised, light settings): 2.1 min on 16 vCPUs (Intel Xeon).", "PBEsol+U relaxation, 3 runs (118 atoms, spin-polarised): from 53 s (12 k-points, 2 steps) to 4.8 min (12 k-points, 17 steps) on 16 vCPUs (Intel Xeon), summing to 6.8 min.", "PBEsol+U single point with band energies, 2 runs (118 atoms, 30 k-points, spin-polarised): 84 s (bands at 21 k-points) and 2.0 min (bands at 51 k-points) on 16 vCPUs (Intel Xeon).", "PBEsol+U DFPT permittivity and Born charges with their ground state (118 atoms, 12 k-points, further k-points of its own for the field's response, spin-polarised): 14 min on 16 vCPUs (Intel Xeon).", "phonopy, phonon spectrum and thermal properties from given force constants (59 atoms): 2.0 min on 4 vCPUs (Intel Xeon).", "phonopy, phonon density of states from given force constants (59 atoms): 14 s on 4 vCPUs (AMD EPYC).", "phonopy, phonon dispersion from given force constants (59 atoms): 4 s on 4 vCPUs (AMD EPYC).", "Together these used 1173 vCPU-hours."]}}